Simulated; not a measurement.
{"film": "amorphous In–Ga–Zn oxide (In:Ga:Zn = 3:1:1)", "defect": "an oxygen vacancy", "method": "Plane-wave PAW DFT in VASP 6.6.1, with the potentials In_d, Ga_d_GW, Zn, O and H, at 450 eV, in a periodic amorphous cell of about 72 metal atoms, made self-consistent at the one k-point (¼, ¼, ¼). Each run begins with a rough one in PBEsol, which in a charged cell gives a BRMIX warning, as it starts from neutral atoms. Every run is a single point at a structure that r²SCAN relaxed in our DFT code, in a cell that a learned potential had quenched. A defect's structure is a minimum from a search about one site. It needn't be the lowest there, nor its charge the stable one. The cell has one defect for about 100 O, and a uniform background cancels any charge. Its O are matched to the perfect film's by the least movement, which also names any vacant site, and a distance from the defect is from the nearest of that site and its H. r²SCAN and LAK are meta-GGAs, and HSE06 is a screened hybrid. A quadrupole coupling, as NMR sees it, is C_Q = eQV_zz/h, where V_zz is the largest principal value in size of the electric field gradient at the nucleus, with the atoms at rest and no spin. η is that tensor's asymmetry, from 0 to 1, and near 1 the sign of C_Q means little. Q is 2.85783 for ²H, −25.58 for ¹⁷O, 772 for ¹¹⁵In, 107 for ⁷¹Ga and 122 for ⁶⁷Zn, in mb (Pyykkö, Mol. Phys. 116, 1328, 2018), the last good to 8%. The cores are frozen, so their polarisation is left out. The atoms described are any H, any hydroxyl's O, the nearest metal to any H on metal and, where electrons are trapped, the nearby metal or pair of metals whose spheres gain most s electrons in r²SCAN. Beside an H, those must also match the metals that hold the electrons in our DFT code. If that leaves no O or no metal, the most changed one is added, which is that within 4 Å whose 1s level the defect moves most, up or down. In, Ga and Zn count as bonded to O within 2.65, 2.35 and 2.5 Å, and to H within 2.45, 2.2 and 2.25, and H to O within 1.3.", "film's_making": "The film is modelled by 8 cubic, periodic and stoichiometric cells of 168 atoms, with no surface and no hydrogen of their own. A learned potential cooled each from a melt, at 10 K/ps from 1,900 to 700 K, at no pressure. r²SCAN relaxed the cells to zero pressure, though a cube keeps a shear stress of about 1 GPa, and aged them: it put a vacancy (neutral, and +2) or a proton at each O, or a hydride beside each metal atom, relaxed, undid that and relaxed again, and kept any form that was over 0.04 eV lower with no O–O or metal–metal bond. A wider search can still find lower ones. A sputtered or ALD film isn't made so, and its structure may differ.", "known_errors": "Against PySCF's r²SCAN with all electrons in 11 small molecules, the gradients at In, Ga and Zn were on average 10 to 12% too small with the usual potentials, and 2 to 4% with semicore ones, which free the next s and p shells. With either they were about 4% too small at O, and 3% too large at H. In four cells of amorphous InGaZnO₄, semicore potentials raised In's by 10%, Ga's by 9% and Zn's by 4%. No value here is corrected for that. In five defects' cells with the usual potentials, a cutoff of 600 eV or four k-points moved an element's in r²SCAN by under 1% on average. No larger cell was tried, and no second code has repeated a film.", "lab_check": "Against seven measured couplings of Zn, Ga and O in crystalline oxides and hydroxides, r²SCAN's median miss was 20%, which misses our bar of 15%, LAK's 20% and HSE06's 18%. r²SCAN's were 20 to 26% too small at three Ga, 43% at the one Zn, and up to 17% too large at three O. With semicore potentials, which we tried afterwards, its median miss was 18%. We found none at In or H, or in a film.", "series": "Quadrupole couplings: oxygen vacancies in amorphous In–Ga–Zn oxide (In:Ga:Zn = 3:1:1)", "cell": {"name": "cell 6, site 152", "atoms_with_no_defect": "In42 Ga14 Zn14 O98", "side_Å": 13.04, "film's_density_g/cm³": 6.27}, "charge": "0", "metals_about_the_vacant_site_in_the_perfect_film": "In2Zn2", "atoms_within_4_Å_of_the_defect_or_described_below,_by_their_numbers_in_this_cell,_xyz_in_Å": "the vacant site: 0.00 0.00 0.00; Zn 68: 0.18 -1.45 0.67; Zn 65: -0.71 1.02 1.29; In 25: 1.24 1.18 -0.67; O 92: -1.61 -1.76 -0.10; O 150: -0.20 0.75 -2.38; In 34: -1.47 -0.82 -1.91; O 139: 0.86 2.34 1.37; O 91: -2.07 2.24 0.66; O 133: 1.10 -2.98 -0.39; O 89: -1.54 0.39 2.94; O 164: 3.28 0.73 -0.24; O 136: -0.06 -2.35 2.42; O 117: 2.00 -1.28 -2.50; O 124: 0.61 3.29 -1.28; Zn 67: -1.00 2.72 -2.23; O 80: 1.53 0.02 3.42; O 126: -3.41 0.01 -1.68; Zn 56: -3.47 1.60 -0.44; Zn 57: -3.42 -1.87 0.51; O 128: 2.34 1.76 -2.69", "about_this_form": ["In r²SCAN this form's highest filled level lies 0.3 to 0.7 eV under the conduction edge. "], "nuclei": [{"nucleus": "¹⁷O of atom 92", "is": "the most changed O within 4 Å", "neighbours_(and_how_many_O_each_metal_has)": "Zn at 1.91 Å (4 O), Zn at 1.97 Å (3 O), In at 2.04 Å (4 O)", "from_the_defect_Å": 2.39, "in_the_perfect_film": "Zn at 1.88 Å (4 O), Zn at 1.97 Å (4 O), In at 2.09 Å (5 O)", "moved_from_there_Å": 0.39, "in_the_perfect_film_in_r²SCAN": {"C_Q_MHz": 4.58, "η": 0.77}, "C_Q_MHz": {"r²SCAN": 5.06, "LAK": 4.69, "HSE06": 5.35}, "η": {"r²SCAN": 0.72, "LAK": 0.77, "HSE06": 0.71}}, {"nucleus": "¹¹⁵In of atom 25", "is": "a metal with a share of the trapped electrons", "neighbours": "O at 2.14, 2.27, 2.28, 2.37 and 2.38 Å; nearest metal Zn at 2.76 Å", "from_the_defect_Å": 1.83, "in_the_perfect_film": "O at 2.09, 2.15, 2.18, 2.26, 2.35 and 2.37 Å; nearest metal Zn at 3.02 Å", "moved_from_there_Å": 0.27, "s_electrons_gained_in_r²SCAN": 0.07, "in_the_perfect_film_in_r²SCAN": {"C_Q_MHz": 192, "η": 0.57}, "C_Q_MHz": {"r²SCAN": 165, "LAK": 168, "HSE06": 178}, "η": {"r²SCAN": 0.35, "LAK": 0.3, "HSE06": 0.3}}], "other_atoms_within_4_Å": {"columns": "the atom (and its neighbours), its distance from the defect in Å, C_Q in MHz in the perfect film in r²SCAN, the same here in r²SCAN, LAK and HSE06, and η here in r²SCAN", "rows": ["Zn 68 (3 O, was 4 O) 1.61 -14.6 -7.1 7.1 -7.1 0.84", "Zn 65 (3 O, was 4 O) 1.79 15.8 19.4 19.5 19.4 0.14", "O 150 (In3Zn) 2.50 2.68 -2.32 -2.18 -2.54 0.85", "In 34 (4 O, was 5 O) 2.55 276 245 243 264 0.64", "O 139 (In3Zn) 2.84 1.76 2.79 2.52 2.96 0.17", "O 91 (GaZn2) 3.12 5.18 5.19 4.87 5.34 0.62", "O 133 (InZn3) 3.20 -1.52 -1.33 -1.37 -1.29 0.51", "O 89 (In3Zn) 3.34 -1.54 1.51 1.44 1.50 0.90", "O 164 (In2Ga) 3.37 3.61 4.04 3.73 4.15 0.40", "O 136 (In3Zn) 3.38 -1.08 -1.34 -1.25 -1.33 0.78", "O 117 (In2Zn) 3.45 4.28 4.39 4.02 4.65 0.46", "O 124 (In3Zn) 3.58 -1.39 -1.81 -1.62 -1.93 0.60", "Zn 67 (4 O) 3.66 -25.4 -30.5 -30.9 -31.9 0.12", "O 80 (In2Ga) 3.75 4.80 4.74 4.32 5.01 0.57", "O 126 (In3Zn) 3.80 -1.88 -1.54 -1.47 -1.62 0.47", "Zn 56 (4 O) 3.85 22.7 21.1 21.4 21.6 0.91", "Zn 57 (4 O) 3.93 20.1 18.4 18.9 18.9 0.56", "O 128 (In4) 3.98 1.97 2.65 2.45 2.80 0.38"]}, "run_times": ["r²SCAN ground state, with core levels and field gradients, in VASP, 2 runs (167 to 168 atoms): 592 to 889 s each on 16 vCPUs (AMD EPYC, Intel Xeon).", "LAK ground state, with core levels and field gradients, in VASP (167 atoms): 1,101 s on 16 vCPUs (AMD EPYC).", "HSE06 ground state, with core levels and field gradients, in VASP (167 atoms): 3,267 s on 16 vCPUs (Intel Xeon)."]}